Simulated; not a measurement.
{"formula": "C6H8IN3O2", "space_group": "P-1", "property": "band gap", "method": {"name": "HSE06, without phonons or spin–orbit coupling, but for the values that name the coupling", "program": "dft", "known_error": ""}, "notes": ["HSE06's band edges were sought on its k-mesh, at points where the ground state's bands lie at or near their edges, and where its own levels pointed to a narrower gap. So a place that symmetry doesn't fix is usually taken from those bands, and is only rough.", "The change that spin–orbit coupling makes to the gap is from HSE06 made self-consistent with it.", "Coordinates of k are in the reciprocal axes of the conventional cell."], "values": {"band_gap_eV": 3.3, "gap_type": "indirect, but nearly direct", "valence_top_at": "near k = (0.45, 0.2, −0.22)", "conduction_bottom_at": "zone-boundary point k = (0.5, 0, 0)", "least_direct_gap_eV": 3.32, "least_direct_gap_at": "near k = (0.5, 0.19, −0.2)", "band_gap_with_spin_orbit_eV": 3.2, "least_direct_gap_with_spin_orbit_eV": 3.22}, "structure": {"cell": {"a": 6.202, "b": 7.55, "c": 9.438, "alpha": 85.59, "beta": 84.99, "gamma": 73.12}, "sites": [["C", "2i", 0.0705, 0.0402, 0.3278], ["C", "2i", 0.0956, 0.1938, 0.9086], ["C", "2i", 0.1124, 0.2011, 0.7475], ["C", "2i", 0.2583, 0.7481, 0.3589], ["C", "2i", 0.2658, 0.0248, 0.3935], ["C", "2i", 0.3227, 0.5441, 0.3574], ["H", "2i", 0.0645, 0.719, 0.0468], ["H", "2i", 0.1307, 0.0522, 0.9531], ["H", "2i", 0.0932, 0.342, 0.7038], ["H", "2i", 0.2424, 0.4855, 0.4498], ["H", "2i", 0.2746, 0.1142, 0.7066], ["H", "2i", 0.2736, 0.4973, 0.262], ["H", "2i", 0.3277, 0.1348, 0.4249], ["H", "2i", 0.5049, 0.4903, 0.3617], ["O", "2i", 0.0767, 0.6503, 0.6725], ["O", "2i", 0.2482, 0.8081, 0.7829], ["N", "2i", 0.0667, 0.8616, 0.3062], ["N", "2i", 0.0946, 0.7978, 0.7116], ["N", "2i", 0.3801, 0.8441, 0.4125], ["I", "2i", 0.3527, 0.2947, 0.9857]], "relaxed_in": "r²SCAN+rVV10", "starting_structure": "a measured one from the Crystallography Open Database"}, "ground_state": {"method": "r²SCAN+rVV10", "program": "dft", "energy_above_hull_meV_per_atom": 404, "band_gap_eV": 2.5, "band_gap_with_spin_orbit_eV": 2.41, "magnetic_order": "none"}, "notes_on_the_results": {"notes": ["At their nearest, the two edges' k-points lie 0.25 Å⁻¹ apart.", "The remaining notes are on the crystal's structure and ground state.", "Its volume ends 8% smaller than in the measured structure from which it began. The calculation leaves out thermal and zero-point expansion."]}, "run_times": {"this_property": ["HSE06 single point with band energies, 2 runs (40 atoms): 19 s (12 k-points, bands at 3 k-points) and 26 s (24 k-points, bands at 6 k-points) on 16 vCPUs (AMD EPYC).", "HSE06+SOC single point with band energies (40 atoms, 12 k-points, bands at 3 k-points): 2.2 min on 32 vCPUs (Intel Xeon).", "Together these used 81 vCPU-minutes."]}}